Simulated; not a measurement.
{"formula": "Y3Au7Ga4", "space_group": "C2/m", "property": "vacancy", "of": {"defect": "Au vacancy", "site": ["Au", "2c", 0, 0, 0.5], "ends_as": "Ga on Au's site beside a vacancy of Ga", "charge": 0}, "method": {"name": "r²SCAN supercell, relaxed in a fixed cell", "program": "dft", "known_error": "In 25 pure metals the vacancy's energy was 0.3 eV from the measured one on average and up to 1.1 eV off; no alloy or metallic compound was checked, and of magnetic compounds only two oxides, whose O vacancies were 0.3 and 0.9 eV too high."}, "notes": ["It is in a supercell of 56 atoms that repeats every 10.3 Å.", "Its cell was run without spin, so no moment was looked for.", "In the compound the chemical potential of Au is at most its element's, and wherever it is lower, the vacancy costs less by as much.", "An element's sites are numbered in the order in which the structure lists them.", "The values leave out spin–orbit coupling."], "structure": {"cell": {"a": 16.202, "b": 4.34, "c": 9.359, "beta": 124.33}, "sites": [["Y", "2a", 0, 0, 0], ["Y", "4i", 0.3184, 0, 0.3247], ["Au", "2c", 0, 0, 0.5], ["Au", "4i", 0.1407, 0, 0.4021], ["Au", "4i", 0.3146, 0, 0.9548], ["Au", "4i", 0.4997, 0, 0.7309], ["Ga", "4i", 0.1246, 0, 0.8413], ["Ga", "4i", 0.324, 0, 0.6947]], "relaxed_in": "r²SCAN", "starting_structure": "a calculated one from the Alexandria database"}, "values": {"formation_energy_with_its_atom_put_in_its_element_eV": 0.87, "the_same_with_no_atom_moved_eV": 1.66, "element_as": "fcc Au (space group Fm-3m)", "change_of_net_moment_muB": null}, "ground_state": {"method": "r²SCAN", "program": "dft", "energy_above_hull_meV_per_atom": 14, "magnetic_order": "none"}, "notes_on_the_results": {"notes": ["Of the sites that DFT relaxed, the cheapest is Au1.", "Relaxing moves the nearest atoms: 2 Ga by 0.23 to 2.34 Å inwards; 6 Au by between 0.36 Å inwards and 0.29 Å outwards. One Ga atom moves into the empty site and leaves its own, so the defect is an antisite beside a vacancy of Ga. The distances that shorten by 0.4 Å or more, to under 3.6 Å, are 2 Au–Y from 3.53 to 3.08 Å, 2 Ga–Y from 5.06 to 3.27 Å, 1 Au–Ga from 3.55 to 2.74 Å, 1 Au–Ga from 4.26 to 2.77 Å, 1 Ga–Ga from 5.29 to 2.66 Å and 2 Au–Ga from 5.03 to 3.53 Å.", "One Au lies 8.4 Å away, about as far as the supercell reaches, yet its bond to one Au, which is 6.9 Å from the defect, goes from 3.07 to 3.18 Å. So the distortion may be that of the defect and its copies together, and a lone one's may differ. A learned potential (PET-OMat) gave DFT its first guesses. It also pushed the atoms around this vacancy to look for other minima, and the lowest that it reached in that way led DFT to the form that counts. Such a search can miss a still lower one. Also relaxed: Au2, 0.16 eV higher (its largest move is Ga's 0.46 Å); Au3, 0.26 eV higher (its largest move is Ga's 1.50 Å and its shortest new contact is Au–Ga at 2.64 Å); Au4, 0.27 eV higher (its largest move is Au's 0.43 Å); Au1 from its first guess, 0.53 eV higher; Au1 from the undistorted crystal, 0.66 eV higher. That comparison is only on the relaxation's coarser k-points."]}, "run_times": {"this_property": ["The learned potential PET-OMat, relaxations of a supercell with a vacancy (55 atoms, 4 defect positions): 78 s on 16 vCPUs (AMD EPYC).", "r²SCAN relaxation in a fixed cell, 11 runs (16 k-points): from 56 s (55 atoms, 5 steps) to 3.2 min (55 atoms, 7 steps) on 16 vCPUs (AMD EPYC), summing to 17 min.", "r²SCAN single point, 7 runs: from 22 s (55 atoms, 16 k-points) to 4.6 min (55 atoms, 144 k-points) on 16 vCPUs (AMD EPYC), summing to 12 min.", "r²SCAN single point (14 atoms, 64 k-points): 17 s on 4 vCPUs (Intel Xeon).", "Together these used 8.2 vCPU-hours.", "Its runs, timed or not, include those on the perfect crystal, but not any shared ones behind its element's energy."]}}